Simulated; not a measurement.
{"formula": "Tl3GdBr6", "space_group": "C2", "property": "electric field gradients and quadrupole couplings", "method": {"name": "r²SCAN+rVV10", "program": "dft", "known_error": "In our tests on 74 crystals, none a known magnet or with a U, 83 quadrupole couplings lay typically 10% from the measured ones, but small ones can be far off, and in four salts with nearly degenerate d orbitals Fe's Mössbauer splittings were mostly 1.6 to 3 times too large."}, "notes": ["The gradients are for atoms at rest. Vzz is the tensor's principal value of largest size. A coupling is the size of eQVzz/h, for the isotope's tabulated quadrupole moment Q (Stone, IAEA, INDC(NDS)-0833, 2021). A site's number counts its element's sites in the structure's order.", "Spin–orbit coupling is left out, which can move the gradients at and beside Tl and Gd. In our tests it moved some heavy elements' by next to nothing, and Bi's in Bi₂Se₃ by over half.", "The gradient at Gd is less sure than the known error says: in our tests on three metals, Gd's was 0.4 to 1.6 times the measured one.", "We haven't compared a gradient at Tl1, Tl2 and Tl3 with measurement, so the known error doesn't cover it.", "The gradients are those of the magnetic state, whose order, uneven filling of the orbitals or slight distortion can give a site a gradient or an asymmetry that the structure's symmetry forbids. Where it makes a site's atoms differ, the largest is given. An NQR line leaves out the hyperfine field of that order, which would split it.", "The remaining notes are on the crystal's structure and ground state.", "Without spin–orbit coupling, the gap in r²SCAN+rVV10 of a halide of Tl or Pb is typically about 10% too narrow.", "With spin–orbit coupling a gap in r²SCAN+rVV10 is usually too narrow, so it needn't be nearer the real one than the gap without.", "r²SCAN+rVV10 can choose the wrong magnetic order, or give one to a crystal that really has none."], "caution": "Some of these results are doubtful; see the notes after them.", "values": {"sites": {"Tl1": {"Vzz_1e21_V_per_m2": 5.27, "asymmetry": 0.06}, "Tl2": {"Vzz_1e21_V_per_m2": 5.21, "asymmetry": 0.13}, "Tl3": {"Vzz_1e21_V_per_m2": 5.41, "asymmetry": 0.22}, "Gd": {"Vzz_1e21_V_per_m2": 1.03, "asymmetry": 0.82, "isotope": "155Gd", "quadrupole_coupling_size_MHz": 31.6, "highest_NQR_line_MHz": 17.5}, "Br1": {"Vzz_1e21_V_per_m2": -6.33, "asymmetry": 0.47, "Vzz_axis": "at 78° to its shortest bond (to Gd)", "isotope": "79Br", "quadrupole_coupling_size_MHz": 47.2, "highest_NQR_line_MHz": 24.5}, "Br2": {"Vzz_1e21_V_per_m2": -5.28, "asymmetry": 0.28, "Vzz_axis": "at 83° to its shortest bond (to Gd)", "isotope": "79Br", "quadrupole_coupling_size_MHz": 39.4, "highest_NQR_line_MHz": 20.0}, "Br3": {"Vzz_1e21_V_per_m2": 7.34, "asymmetry": 0.05, "Vzz_axis": "towards a neighbouring Gd", "isotope": "79Br", "quadrupole_coupling_size_MHz": 54.8, "highest_NQR_line_MHz": 27.4}}}, "structure": {"cell": {"a": 8.029, "b": 13.914, "c": 7.384, "beta": 112.96}, "sites": [["Tl", "2a", 0, 0, 0], ["Tl", "2a", 0, 0.3323, 0], ["Tl", "2b", 0, 0.8444, 0.5], ["Gd", "2a", 0, 0.662, 0], ["Br", "4c", 0.2058, 0.6631, 0.7629], ["Br", "4c", 0.2334, 0.8066, 0.2372], ["Br", "4c", 0.2297, 0.52, 0.2436]], "relaxed_in": "r²SCAN+rVV10", "starting_structure": "a calculated one, made by putting other elements into a structure from the Materials Project or the Crystallography Open Database and relaxing it with the learned potential PET-OMat"}, "ground_state": {"method": "r²SCAN+rVV10", "program": "dft", "energy_above_hull_meV_per_atom": 73, "magnetic_order": "ferromagnetic", "kind_of_order_is_decided_in_this_method": false}, "notes_on_the_results": {"notes": ["By Löwdin's projections, Br1's p orbital along the axis of Vzz holds 1.83 electrons, and the two across it 1.76 each on average; Br2's p orbital along the axis of Vzz holds 1.83 electrons, and the two across it 1.77 each on average; Br3's p orbital along the axis of Vzz holds 1.74 electrons, and the two across it 1.82 each on average. These counts move charge from anions to cations, so they compare only between sites with like neighbours, and to about 0.03 electron. In our tests an imbalance of under 0.2 electron followed the gradient poorly.", "Where the asymmetry is near 1, Vzz's sign and axis say little.", "The remaining notes are on the crystal's structure and ground state.", "Another structure of this formula, one built by analogy with a form of Tl₃YBr₆, in space group P2_1/c, lies 37 meV per atom below the crystal.", "The magnetic order is undecided, since the lowest states are too close to rank with confidence. The spins lie 7.4 Å or more apart and hardly couple, so they would be paramagnetic at all but the lowest temperatures."]}, "run_times": {"this_property": ["r²SCAN+rVV10 single point with electric field gradients (10 atoms, 120 k-points, spin-polarised): 52 s on 16 vCPUs (AMD EPYC).", "r²SCAN+rVV10 single point (10 atoms, 120 k-points, spin-polarised): 72 s on 16 vCPUs (AMD EPYC).", "Together these used 33 vCPU-minutes."]}}